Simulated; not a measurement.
{"formula": "CaCu2Ge", "space_group": "P6_3/mmc", "property": "plasma frequency and Fermi velocity", "method": {"name": "r²SCAN", "program": "The DFT code and BoltzTraP2 26.3.1", "known_error": "In our tests on 28 metals, its plasma frequencies missed the measured ones by 13% in the median and were mostly too high, most of all in the magnets Fe and FeSn, at 1.7 and 2.6 times the measured."}, "notes": ["BoltzTraP2 interpolated the bands from 1840 irreducible k-points. The sums over the Fermi surface are at 300 K, without spin–orbit coupling. The plasma frequency is Drude's, unscreened. All electrons are taken to have one mean free path λ, which isn't calculated. Correlations that make electrons heavier are left out."], "values": {"plasma_frequency_eV": 5.1, "rms_fermi_velocity_1e5_m_per_s": 7.66, "resistivity_times_mean_free_path_1e-16_ohm_m2": 15.5, "lowest_plasma_frequency_eV": 3.12, "highest_plasma_frequency_eV": 5.84, "resistivity_times_mean_free_path_along_best_axis_1e-16_ohm_m2": 12.4, "resistivity_times_mean_free_path_along_worst_axis_1e-16_ohm_m2": 31.7}, "structure": {"cell": {"a": 4.151, "c": 9.857}, "sites": [["Ca", "2c", "1/3", "2/3", 0.25], ["Cu", "4f", "1/3", "2/3", 0.5469], ["Ge", "2a", 0, 0, 0]], "relaxed_in": "r²SCAN", "starting_structure": "a calculated one from the Alexandria database"}, "ground_state": {"method": "r²SCAN", "program": "dft", "energy_above_hull_meV_per_atom": 82, "magnetic_order": "none"}, "notes_on_the_results": {"notes": ["The plasma frequency is 5.84 eV in the ab plane and 3.12 along c, with a root mean square of 5.10. On their own k-mesh, these sums have 0.31 states per eV and atom at the Fermi level.", "The resistivity times λ is 12.4 × 10⁻¹⁶ Ω m² in the ab plane and 31.7 along c, with a harmonic mean of 15.5."]}, "run_times": {"this_property": ["r²SCAN single point with band energies, 2 runs (8 atoms, 400 k-points): 15 s (bands at 48 k-points) and 22 s (bands at 120 k-points) on 4 vCPUs (AMD EPYC).", "r²SCAN single point with band energies, 8 runs (8 atoms, 400 k-points): from 8 s (bands at 312 k-points) to 15 s (bands at 920 k-points) on 16 vCPUs (AMD EPYC), summing to 91 s.", "BoltzTraP2, band interpolation and Boltzmann transport, 5 runs (8 atoms, 6 bands): from 12 s (48 irreducible k-points) to 49 s (1,840 irreducible k-points) on 4 vCPUs (AMD EPYC), summing to 1.8 min.", "Together these used 34 vCPU-minutes."]}}